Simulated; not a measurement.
{"formula": "La4Bi2O", "space_group": "I4/mmm", "property": "optical response and colour of a metal", "method": {"name": "r²SCAN+rVV10", "program": "dft", "known_error": "In our tests on 21 metals, its reflectance near 633 nm missed the measured one by 4 percentage points in the median, but by 19 to 28 in copper, TiN and AuAl₂, and in an earlier test by 38 in VN."}, "notes": ["The spectrum is that of independent particles, without local fields or spin–orbit coupling. The free electrons' damping isn't calculated, but taken as 0.1 eV. The transitions between bands are smeared by 0.1 eV, and their lifetimes, which would smooth peaks and dips, are left out.", "A reflectance is a flat surface's at normal incidence, and the colour is that of its mirror reflection in daylight. They and ε are means over polarisations. The film is free-standing and has that mean ε, and the sunlight is AM1.5G. The sphere is far smaller than the wavelength, and a value for a range is a mean over photon energy. The dip is the lowest clear local minimum from 390 to 750 nm, and its place is only rough.", "r²SCAN+rVV10 misplaces the f levels of La, so the transitions from or to them are unreliable.", "The lowest plasmon is taken as the first energy at which ε₁ rises through zero with an ε₂ under 2, or under 5 if that zero is sharp. The strongest peak of energy loss can lie far higher. Over 8 eV ε₁ often grazes zero, so the plasmon can be many eV wide, and another zero could have counted. Its energy hasn't been tested against measurement."], "structure": {"cell": {"a": 4.799, "c": 18.054}, "sites": [["La", "4c", 0, 0.5, 0], ["La", "4e", 0, 0, 0.1762], ["Bi", "4e", 0, 0, 0.3607], ["O", "2a", 0, 0, 0]], "relaxed_in": "r²SCAN+rVV10", "starting_structure": "a calculated one from the Alexandria database"}, "values": {"unscreened_plasma_energy_of_free_electrons_eV": 2.76, "least_unscreened_plasma_energy_over_polarisations_eV": 2.05, "polarisation_of_plasmon_and_onset": "across c", "lowest_plasmon_eV": 8.92, "interband_onset_eV": null, "reflectance_percent": {"450 nm": 33, "550 nm": 36, "633 nm": 36, "650 nm": 36}, "permittivity_at_633_nm": {"ε1": 4.9, "ε2": 9.7}, "dip_in_reflectance": {"wavelength_nm": 490, "reflectance_percent": 31}, "interband_ε2": {"0.5 eV": 44, "0.75 eV": 36, "1 eV": 13, "1.25 eV": 14, "1.5 eV": 9.3, "2 eV": 9.6, "3 eV": 9.0, "5 eV": 9.1}, "colour_CIELAB": {"L*": 66, "a*": 1, "b*": 3, "C*": 3}, "sunlight_absorbed_by_an_opaque_piece_percent": 57, "daylight_through_a_10_nm_film_percent": 43, "width_of_hyperbolic_range_eV": 0.0, "absorption_of_a_small_sphere_in_water_um2_per_um3": {"400 to 700 nm": 15, "700 to 1350 nm": 11}, "mean_interband_ε2_from_800_to_2500_nm": 22}, "ground_state": {"method": "r²SCAN+rVV10", "program": "dft", "energy_above_hull_meV_per_atom": 81, "magnetic_order": "none"}, "notes_on_the_results": {"notes": ["The free electrons' plasma energy is 2.76 eV (3.1 across c and 2.0 along c). The plasmon is given for light polarised across c, where the crystal conducts best. That polarisation's ε₁ first rises through zero at 1.53 eV, but with an ε₂ of 7.8 that is too damped to count as a plasmon. The lowest zero that is sharp, or has little loss, is the plasmon at 8.92 eV.", "Up to 8 eV, the mean ε₂ of the transitions between bands has local peaks of 48 at 0.6 eV and 13 at 3.6 eV. For light polarised across c, the ε₂ of the transitions between bands is already over 1 at 0.3 eV, the lowest energy that is looked at, so no onset is given. A clear window, in which it stays under 1 just above the plasmon, is looked for only where the plasmon lies under 5 eV.", "Between 0.5 and 5 eV, a small sphere of it in water absorbs with its most prominent peak at 1.52 eV, where its cross-section for each volume is 15 μm² per μm³ and ε is −0.38 + 7.9i for the polarisation that absorbs most. By 5 eV that cross-section has risen further, to 57. The sphere's plasmon needs ε₁ near −3.5 and a small ε₂.", "From 0.96 eV to 1.53 eV, ε₁ is negative for one polarisation and positive for another, and that is the widest of several such stretches. But to count as hyperbolic it has to be larger in size than ε₂ in both, and no such range is 0.05 eV wide. Within that stretch it comes nearest at 1.40 eV, where ε is −3.4 + 11i across c and 4.4 + 12i along c."]}, "run_times": {"this_property": ["r²SCAN+rVV10 single point with independent-particle optics (7 atoms, 392 k-points, 105 empty bands): 23 min on 4 vCPUs (AMD EPYC)."]}}